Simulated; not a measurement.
{"formula": "Ti13Co8Al9", "space_group": "R3m", "property": "relaxed structure and formation energy", "method": {"name": "r²SCAN", "program": "dft", "known_error": "On magnetic metals in our tests, it missed measured formation enthalpies by 0.08 eV per atom and volumes by 2% on average. Its competing phases and elements may have used any of our builds. Put on one zero, their energies agreed within 0.13 meV per atom in nine of ten, but about one magnetic run in fifty ended in another state."}, "notes": ["A learned potential took the relaxation's first steps, and DFT finished it. No distortion of lower symmetry was looked for, except any that an order of spins or orbitals brings, so the crystal may be unstable against one.", "The hull is built from a list of measured and predicted phases of these elements, in the same method. Most of those were relaxed by a learned potential and then loosely by DFT, which in a few left the potential's cell as it was.", "In our tests the cohesive energies of 22 transition metals missed by 0.4 eV per atom on average, and a compound carries its elements' errors in proportion.", "The states at the Fermi level are averaged over about 0.1 eV.", "A label such as Ti1 counts that element's sites, in the structure's order.", "The formation energy is relative to ω-Ti (lower in r²SCAN than its usual form), ferromagnetic fcc Co (lower in r²SCAN than its usual form) and fcc Al.", "Our list of phases has no other structure of this formula, so none was compared.", "The relaxed crystal is itself among the listed phases, one from the Materials Project.", "r²SCAN puts the magnetic metals Cr, Fe and Co too low in energy beside many of their compounds, so one that has been made can seem unstable, most of all where that element is among its competing phases. In our tests, the formation energies of CoSb, Co₂P, Zr₂Co, HfCo₂, FeGe, FeSi and Cr₃Si lay about 0.1 to 0.2 eV per atom above measured ones, but those of Pt's alloys with Cr or Fe (CrPt₃, FePt, FePt₃ and Fe₃Pt) lay about as far below.", "r²SCAN can give a metal moments that are too large, or that the real one lacks, and can choose the wrong order."], "caution": "Some of these results are doubtful; see the notes after them.", "values": {"formation_energy_eV_per_atom": -0.497, "energy_above_hull_meV_per_atom": 0, "cohesive_energy_eV_per_atom": 4.86, "band_gap_eV": 0.0, "states_at_fermi_level_per_eV_per_atom": 0.31, "unenhanced_sommerfeld_coefficient_mJ_per_K2_per_mol_of_atoms": 0.72, "density_g_per_cm3": 5.25, "volume_Å3_per_atom": 14.08, "magnetic_order": "ferrimagnetic", "kind_of_order_is_decided_in_this_method": false, "net_moment_μB_per_formula_unit": 1.92, "dimensions_of_bonding": 3, "is_polar": true, "nearest_neighbours_Å": {"Co–Al": 2.4, "Ti–Co": 2.4}, "neighbours": {"Ti1 and Ti4": "4 Co at 2.47 to 2.62 Å, 6 Al at 2.69 to 2.85 Å and 3 Ti at 2.90 to 2.95 Å", "Ti2": "3 Co (2 at 2.44 and 1 at 2.47 Å), 5 Ti (2 at 2.72, 1 at 2.82 and 2 at 3.10 Å) and 4 Al (1 at 2.74, 2 at 2.75 and 1 at 2.89 Å)", "Ti3": "5 Co (1 at 2.40, 2 at 3.02 and 2 at 3.03 Å), 4 Ti (2 at 2.72, 1 at 2.90 and 1 at 2.92 Å) and 4 Al (1 at 2.74, 1 at 2.76 and 2 at 2.90 Å)", "Ti5": "5 Co (1 at 2.42, 2 at 2.96 and 2 at 3.13 Å), 5 Al at 2.75 to 3.03 Å and 5 Ti (1 at 2.82, 2 at 2.95 and 2 at 3.23 Å)", "Co1": "4 Al at 2.45 Å and 4 Ti (3 at 2.47 and 1 at 2.49 Å)", "Co2": "6 Ti (3 at 2.40 and 3 at 2.42 Å) [octahedron, angles 84 to 92°]", "Co3": "4 Al (2 at 2.42, 1 at 2.63 and 1 at 2.64 Å) and 8 Ti (4 at 2.44 to 2.62 and 4 at 3.02 to 3.13 Å) [distorted icosahedron]", "Co4": "5 Al at 2.40 to 2.64 Å and 7 Ti (3 at 2.47 to 2.60 and 4 at 2.96 to 3.03 Å) [icosahedron]", "Al1": "4 Co (1 at 2.45 and 3 at 2.64 Å) and 9 Ti (3 at 2.74, 3 at 2.84 and 3 at 3.03 Å)", "Al2": "3 Co at 2.46 Å, 3 Al at 2.65 Å and 6 Ti (3 at 2.79 and 3 at 2.89 Å) [icosahedron]", "Al3 and Al5": "3 Co at 2.40 to 2.42 Å, 6 Ti at 2.69 to 2.76 Å and 3 Al at 2.99 to 3.03 Å", "Al4": "4 Co (1 at 2.45, 1 at 2.63 and 2 at 2.64 Å), 1 Al at 2.65 Å and 8 Ti at 2.75 to 2.90 Å"}, "lowest_mixture_of_other_formulas": [{"formula": "Co2TiAl", "space_group": "Fm-3m", "share_of_atoms": 0.533, "formation_energy_eV_per_atom": -0.604, "structure_is_from": "the Materials Project"}, {"formula": "Ti3Al", "space_group": "P6_3/mmc", "share_of_atoms": 0.267, "formation_energy_eV_per_atom": -0.296, "structure_is_from": "the Materials Project"}, {"formula": "TiAl", "space_group": "P4/mmm", "share_of_atoms": 0.2, "formation_energy_eV_per_atom": -0.444, "structure_is_from": "the Materials Project"}], "energy_above_that_mixture_meV_per_atom": -7}, "structure": {"cell": {"a": 8.414, "c": 20.676}, "sites": [["Ti", "3a", 0, 0, 0], ["Ti", "9b", 0.123, 0.877, 0.3389], ["Ti", "9b", 0.1369, 0.8631, 0.6882], ["Ti", "9b", 0.1736, 0.8264, 0.8269], ["Ti", "9b", 0.2054, 0.7946, 0.2155], ["Co", "3a", 0, 0, 0.1204], ["Co", "3a", 0, 0, 0.6235], ["Co", "9b", 0.1658, 0.8342, 0.9534], ["Co", "9b", 0.1688, 0.8312, 0.4542], ["Al", "3a", 0, 0, 0.2386], ["Al", "3a", 0, 0, 0.4486], ["Al", "3a", 0, 0, 0.7792], ["Al", "9b", 0.1585, 0.8415, 0.0806], ["Al", "9b", 0.215, 0.785, 0.5666]], "relaxed_in": "r²SCAN", "before_relaxation": {"source": "a calculated one from the Materials Project", "space_group": "R3m", "cell": {"a": 8.411, "c": 20.678}, "sites": [["Ti", "3a", 0, 0, 0], ["Ti", "9b", 0.1231, 0.8769, 0.339], ["Ti", "9b", 0.1372, 0.8628, 0.6879], ["Ti", "9b", 0.1736, 0.8264, 0.827], ["Ti", "9b", 0.2055, 0.7945, 0.2152], ["Co", "3a", 0, 0, 0.1207], ["Co", "3a", 0, 0, 0.6241], ["Co", "9b", 0.1657, 0.8343, 0.9535], ["Co", "9b", 0.1688, 0.8312, 0.4543], ["Al", "3a", 0, 0, 0.2387], ["Al", "3a", 0, 0, 0.4483], ["Al", "3a", 0, 0, 0.7789], ["Al", "9b", 0.1584, 0.8416, 0.0807], ["Al", "9b", 0.215, 0.785, 0.5666]]}}, "notes_on_the_results": {"notes": ["The magnetic order is undecided, since the lowest states are too close to rank with confidence.", "In its magnetic order, a distortion shifts atoms by up to 0.02 Å, which is averaged out in the structure that is given."]}, "run_times": {"relaxation_and_ground_state": ["The learned potential PET-OMat, first guess at the structure, which DFT may not use (30 atoms): 9 s on 4 vCPUs (AMD EPYC).", "r²SCAN single point (30 atoms, 3×3×3 k-mesh, spin-polarised): 3.5 min on 16 vCPUs (AMD EPYC).", "r²SCAN relaxation (30 atoms, 98 k-points, spin-polarised, 6 steps): 65 s on 16 vCPUs (AMD EPYC).", "r²SCAN single point, 34 runs: from 19 s (30 atoms, 108 k-points, light settings) to 14 min (30 atoms, 108 k-points, spin-polarised, light settings) on 4 vCPUs, summing to 3.2 h.", "r²SCAN single point, 16 runs (spin-polarised, light settings): from 17 s to 2.3 min (both of those: 30 atoms, 108 k-points) on 16 vCPUs, summing to 17 min.", "r²SCAN single point, 3 runs (spin-polarised, light settings): from 5 s (30 atoms, 108 k-points) to 6 s (60 atoms, 49 k-points) on one H100 GPU, summing to 15 s.", "r²SCAN single point (30 atoms, 6×6×6 k-mesh, spin-polarised): 6 s on one H100 GPU.", "r²SCAN relaxation, 2 runs (30 atoms, 98 k-points, spin-polarised, 5 steps): 1.9 to 2.0 min each on 16 vCPUs (AMD EPYC).", "r²SCAN single point with band energies, 2 runs (30 atoms, 6×6×6 k-mesh, spin-polarised): 3.5 min (bands at 150 k-points) and 4.4 min (bands at 35 k-points) on 16 vCPUs (AMD EPYC).", "Together these used 22 vCPU-hours and 21 s of an H100."]}}